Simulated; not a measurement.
{"formula": "Tl2SnS3", "space_group": "C2/m", "property": "relaxed structure and ground state", "method": {"name": "optB86b-vdW", "program": "VASP 6.6.1", "in_general": "The crystal is relaxed with density functional theory in VASP, a plane-wave PAW code, using optB86b-vdW, a nonlocal van der Waals functional, with spin. DFT starts from a learned potential's guess (PET-MAD or PET-OMat) where that lies near the starting structure, and from the starting structure too where the guess goes far. A few collinear magnetic orders are tried wherever a moment survives, and the relaxation keeps the starting symmetry unless such an order lowers it. All this is at 0 K, for perfectly ordered crystals, without zero-point energy, spin–orbit coupling or a Hubbard U. VASP gives the energies, forces and stresses, and our own optimiser moves the atoms and the cell, with the stress corrected for the finite cutoff.", "caveats": ["Spin–orbit coupling, which is left out, may narrow or close this gap. In our tests on 202 insulators with thallium, pooled over methods from PBE and r²SCAN to hybrids and G₀W₀, it took 0.15 eV off the gap in the median, and up to 1.0."]}, "structure": {"cell": {"a": 22.989, "b": 3.876, "c": 7.38, "beta": 93.9}, "sites": [["Tl", "4i", 0.0084, 0, 0.254], ["Tl", "4i", 0.162, 0, 0.7891], ["Sn", "4i", 0.3493, 0, 0.7205], ["S", "4i", 0.2183, 0, 0.2828], ["S", "4i", 0.4101, 0, 0.4711], ["S", "4i", 0.4142, 0, 0.9883]], "relaxed_in": "optB86b-vdW", "starting_structure": "a measured one from the Crystallography Open Database", "before_relaxation": {"space_group": "C2/m", "cell": {"a": 23.052, "b": 3.837, "c": 7.386, "beta": 94.04}, "sites": [["Tl", "4i", 0.0059, 0, 0.2525], ["Tl", "4i", 0.1636, 0, 0.7875], ["Sn", "4i", 0.3509, 0, 0.7188], ["S", "4i", 0.2141, 0, 0.288], ["S", "4i", 0.4106, 0, 0.472], ["S", "4i", 0.413, 0, 0.9884]]}}, "values": {"volume_Å3_per_atom": 27.34, "density_g_per_cm3": 6.31, "formation_energy_eV_per_atom": -0.432, "band_gap_eV": 0.75, "least_direct_gap_eV": 0.75, "magnetic_order": "none"}, "measured": ["Measured at an unlisted temperature: a = 23.052 Å, b = 3.837 Å, c = 7.386 Å and β = 94.04° (Monatshefte für Chemie 115, 1133, 1984; COD 1540278). The relaxed volume is 0.7% larger. In the measured cell, the relaxed fractional coordinates put every atom within 0.11 Å of its measured place."], "notes_on_the_results": {"notes": ["Relaxed Tl₂SnS₃: space group C2/m, 12 atoms in the primitive cell, 27.34 Å³ per atom, 6.31 g/cm³", "Neighbours: Tl1 has 8 S at 3.25 to 3.45 Å and 2 Tl at 3.68 and 3.74 Å [TlS₈ cube]. Tl2 has 6 S (2 at 3.12, 2 at 3.15 and 2 at 3.44 Å) [1 more S at 3.78 Å]. Sn has 4 S (2 at 2.39 and 2 at 2.48 Å) [SnS₄ tetrahedron, angles 103 to 113°]. S1 has 2 Sn at 2.48 Å (103° apart) and 2 Tl at 3.44 Å. S2 has 1 Sn at 2.39 Å and 6 Tl (2 at 3.12, 2 at 3.30 and 2 at 3.45 Å). S3 has 1 Sn at 2.39 Å and 6 Tl (2 at 3.15, 2 at 3.25 and 2 at 3.42 Å). The shortest Tl–Sn distance is 3.80 Å and Sn–Sn 3.88 Å.", "Formation energy: −0.432 eV per atom, from hcp Tl (space group P6_3/mmc), white Sn (space group I4_1/amd; optB86b-vdW puts this form 23 meV per atom lower than grey Sn) and orthorhombic S₈ (space group Fddd).", "Magnetism: no moments survive from a start with parallel spins.", "Band gap (optB86b-vdW): 0.75 eV, direct, at Γ. Spin–orbit coupling, which is left out, may narrow or close this gap. In our tests on 202 insulators with thallium, pooled over methods from PBE and r²SCAN to hybrids and G₀W₀, it took 0.15 eV off the gap in the median, and up to 1.0."]}, "run_times": {"this_calculation": ["VASP, optB86b-vdW single point (12 atoms, 25 k-points, spin-polarised, light settings): 87 s on 16 vCPUs (AMD EPYC).", "The learned potential PET-OMat, finite-difference Hessian to precondition DFT's relaxation, 2 runs (12 atoms): 8 to 11 s each on 4 vCPUs (AMD EPYC).", "VASP, optB86b-vdW relaxation, 2 runs (12 atoms): 9.6 min (60 k-points, 3 steps) and 9.8 min (36 k-points, 7 steps) on 16 vCPUs (AMD EPYC).", "VASP, optB86b-vdW single point with band energies (12 atoms, 60 k-points, bands at 161 k-points): 8.7 min on 16 vCPUs (AMD EPYC).", "Together these used 7.9 vCPU-hours."]}}